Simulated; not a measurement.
{"formula": "CuGePS", "space_group": "R3m", "property": "point defect", "of": {"defect": "V on Cu's site"}, "method": {"name": "r²SCAN supercell at one k-point, searched from several starting structures in PBEsol, corrected for its size, and set against HSE06's band edges", "program": "VASP 6.6.1, with our DFT code for the band edges and the permittivity, and pydefect 0.10.1 for the correction", "known_error": "Twenty-nine levels of Ti to Cu, nearly all in tetrahedral semiconductors, were 0.2 eV from measured ones on average, but both in gaps of over 3.5 eV were 0.8 too high; formation energies were 0.5 eV off for Schottky and Frenkel pairs, nearly all in halides, and a like calculation of neutral oxygen vacancies was 0.8 eV off; those tests had no host whose gap r²SCAN closes."}, "notes": ["Charges from +4 to 0 were calculated, in a supercell of 48 atoms whose images lie 9.9 Å apart. There, at one mean-value k-point, away from Γ, VASP relaxed 25 defect structures with PBEsol, and then, with r²SCAN, the best at each charge that the defect held. A relaxation stops, often at its first step in the second functional, once it is predicted to gain under 4 meV more in the first or 8 meV in the second, and that gain is counted. One that runs out of steps may have up to 50 meV left. The size correction (after Kumagai and Oba) uses a static permittivity of 11.7 to 13.2 by axis, from our DFT code's perturbation theory with r²SCAN. That functional gives this crystal next to no gap, so the permittivity is a rough one, from a coarse k-mesh that avoids the points of high symmetry.", "The remaining notes are on the crystal's structure and ground state.", "r²SCAN puts Cu's and Ag's filled d levels too high, so such a compound's gap is typically 0.6 to 1.1 eV too narrow, and can close."], "caution": "Some of these results are doubtful; see the notes after them.", "structure": {"cell": {"a": 3.747, "c": 18.463}, "sites": [["Cu", "3a", 0, 0, 0], ["Ge", "3a", 0, 0, 0.4928], ["P", "3a", 0, 0, 0.8798], ["S", "3a", 0, 0, 0.3731]], "relaxed_in": "r²SCAN", "starting_structure": "a calculated one, made by putting other elements into a structure from the Materials Project or the Crystallography Open Database and relaxing it with the learned potential PET-OMat"}, "values": {"host_band_gap_eV": 0.64, "stable_charges": [2, 1, 0], "further_charges_may_be_stable": true, "transition_levels": [{"charges": "+2/+1", "above_valence_band_eV": 0.25, "below_conduction_band_eV": 0.39}, {"charges": "+1/0", "above_valence_band_eV": null, "below_conduction_band_eV": null}], "formation_energy_with_fermi_level_at_valence_band_top_eV": {"+2": 1.12, "+1": 1.37, "0": null}, "formation_energy_with_fermi_level_in_mid_gap_eV": 1.69, "growth_for_these_energies": {"favours_the_defect": "most", "chemical_potentials_from_elements_at_0_K_eV": {"V": -2.24, "Cu": -0.43}, "in_equilibrium_with": ["elemental Ge", "solid GeS₂ from the Materials Project", "solid CuGe₂P₃ from Alexandria", "solid V₃S₄ from the Materials Project"]}, "unpaired_electrons": {"+2": 2, "+1": 3}, "capture_of_a_carrier": {"charge_before": 2, "captures": "electron", "zero_phonon_line_eV": 0.39, "relaxation_energy_eV": 0.08, "mean_phonon_energy_meV": null, "huang_rhys_factor": null, "classical_barrier_to_nonradiative_capture_eV": null, "emission_peak_if_radiative_eV": 0.31, "emission_width_at_300_K_eV": 0.15}}, "ground_state": {"method": "r²SCAN", "program": "our DFT code", "energy_above_hull_meV_per_atom": 0, "magnetic_order": "none"}, "notes_on_the_results": {"notes": ["Aligned by the mean electrostatic potential, HSE06's valence-band top lies 0.53 eV below r²SCAN's, and its conduction-band bottom 0.06 eV above r²SCAN's, whose gap is 0.06 eV with the supercell's settings. Unless it is said below, a deep level stays put while those edges move, so its depth changes by that edge's shift.", "The level (+1/0) isn't given: a further electron may well be held like the one before it, but this method can't show how deeply. It isn't known whether the defect can turn negative.", "At a charge of +2, with two unpaired electrons and 84% of the atoms' spin on one V, it has 3 S at 2.29 Å and 1 P at 2.44 Å, where Cu had 1 P at 2.22 Å and 3 S at 2.28 Å. At a charge of +1, with three unpaired electrons and 82% of the atoms' spin on one V, it has 3 S at 2.28 to 2.32 Å and 1 P at 2.45 Å, where Cu had 1 P at 2.22 Å and 3 S at 2.28 Å.", "At a charge of +2 the defect can capture an electron from the conduction-band bottom, which frees 0.39 eV. The atoms then move, by 1.2 amu^½ Å in mass-weighted distance, and give 0.08 eV to phonons, so the emission peaks at 0.31 eV. They relax too little within the cell for the phonons' energy to be told from noise, but by a classical estimate the band is 0.15 eV wide at half its height at 300 K. As it came, that energy is 32 meV, for a Huang–Rhys factor of 2.5, which is only for information. The two states' parabolas cross 0.30 eV up, which is the classical barrier to capture without light. Any error in HSE06's gap passes into these energies. This isn't the light of a transition within V's own d or f shells, which wasn't calculated. With so little relaxation the barrier can't be told from noise either. In our tests in GaN, this method's emission peaks were 0.15 to 0.9 eV too low.", "Where V has a partly filled d or f shell, its levels are less sure, since r²SCAN misplaces such a shell. That near the valence-band top, and at so high a charge, (+2/+1) may not lie in the gap at all, given the error of the correction for the cell's size.", "These further numbers aren't settled. By r²SCAN's own states, at +4, +2, +1 and 0, (+1/0) lies 0.28 eV inside the conduction band.", "These numbers aren't settled, and are only for information. With the Fermi level at the valence-band top, the formation energy came out at 1.99 eV or less at a charge of 0. A bound isn't a run's energy, but that of the next charge with a weakly bound carrier added.", "With the Fermi level at the valence-band top, the formation energy is 3.83 eV at a charge of +4. By these runs that charge is never stable, and in a larger cell the defect may not keep it.", "The level (+2/+1) lies inside r²SCAN's own valence band, and would leave the gap if it moved with that edge to HSE06's. Only the nearest neighbours are listed, so longer bonds may be left out."]}, "run_times": {"this_property": ["Our DFT code, r²SCAN single point, 2 runs (4 atoms): 5 s (108 k-points) and 19 s (2,916 k-points) on 4 vCPUs (AMD EPYC).", "Our DFT code, HSE06 single point with band energies, 2 runs (4 atoms, 196 k-points): 21 s (bands at 1 k-point) and 25 s (bands at 3 k-points) on 16 vCPUs (AMD EPYC).", "Our DFT code, HSE06 single point (4 atoms, 196 k-points): 13 s on 16 vCPUs (AMD EPYC).", "Our DFT code, r²SCAN single point with band energies (4 atoms, 256 k-points, bands at 4 k-points): 6 s on 4 vCPUs (AMD EPYC).", "Our DFT code, r²SCAN DFPT permittivity and Born charges with their ground state (4 atoms, 108 k-points): 81 s on 4 vCPUs (AMD EPYC).", "Our DFT code, r²SCAN DFPT Γ-point phonons with their ground state (4 atoms, 108 k-points): 3.5 min on 4 vCPUs (AMD EPYC).", "pydefect, finite-size charge corrections, 24 runs: 2 to 4 s each on 4 vCPUs, summing to 57 s.", "Its runs, timed or not, include those on the perfect crystal, and any on an element, but not those behind its hull of competing phases."]}}